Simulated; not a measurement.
{"formula": "FeRhPt14", "space_group": "Amm2", "property": "orbital make-up of the electronic states", "method": {"name": "r²SCAN, with Löwdin's projections of the states", "program": "our DFT code", "known_error": "In our tests on 61 crystals, our DFT code and VASP agreed within 0.05 eV on a centre and 1 point on a share nine times in ten, but another choice of orbitals often changes a share by 10 to 60% of itself, and typically moves a centre by 0.1 eV, or by 0.3 for an early metal's d and 0.7 for a metal's p."}, "notes": ["Our DFT code projects the states on free atoms' orbitals, made orthogonal by Löwdin's method, and our own script averages over energy, so counts and shares are approximate.", "A shell's centre is the mean energy of the middle 80% of its filled states, over all its element's atoms, and its marks are the means around their 10% and 90% points. Its count includes its share of the bonds, so a formally empty shell has one too.", "Energies are from the Fermi level, and states are counted down to −12 eV. A shell may have gaps between its marks, so its centre is a mean and needn't be a level. Weight in a distant band can pull a mark far out, and the centre too.", "Densities of states are of both spins, and are converged to about 5%, except beside narrow peaks and in dips. Those at the Fermi level are averaged over about 0.1 eV, so beside a steep edge they take in its tail.", "The rest of the states lies in shells that aren't named, such as most elements' outer s, or in no orbital, as between the atoms. Most metals' empty p shells aren't projected on, so their neighbours' counts and shares take in part of that weight.", "These states are calculated without spin–orbit coupling, which would split Pt 5d.", "The remaining notes are on the crystal's structure and ground state.", "r²SCAN puts the magnetic metals Cr, Fe and Co too low in energy beside many of their compounds, so one that has been made can seem unstable, most of all where that element is among its competing phases.", "The magnetic orders were compared without spin–orbit coupling, which is strong on Rh, and can change which is lowest.", "r²SCAN can give a metal moments that are too large, or that the real one lacks, and can choose the wrong order."], "structure": {"cell": {"a": 9.154, "b": 5.521, "c": 9.579}, "sites": [["Fe", "2a", 0, 0, 0], ["Rh", "2a", 0, 0, 0.499], ["Pt", "2b", 0.5, 0, 0.1659], ["Pt", "2b", 0.5, 0, 0.6662], ["Pt", "4c", 0.2437, 0, 0.8355], ["Pt", "4c", 0.2476, 0, 0.3346], ["Pt", "4d", 0, 0.2488, 0.2513], ["Pt", "4e", 0.5, 0.2497, 0.9163], ["Pt", "8f", 0.2416, 0.2487, 0.0827]], "relaxed_in": "r²SCAN", "starting_structure": "a calculated one from the Alexandria database"}, "values": {"filled_shells": {"Fe 3d": {"electrons_per_atom": 6.4, "centre_eV": -3.99, "lower_mark_eV": -6.0, "upper_mark_eV": -1.2}, "Rh 4d": {"electrons_per_atom": 8.2, "centre_eV": -2.82, "lower_mark_eV": -5.8, "upper_mark_eV": -0.5}, "Pt 5d": {"electrons_per_atom": 8.9, "centre_eV": -3.45, "lower_mark_eV": -6.2, "upper_mark_eV": -0.7}}, "states_at_the_fermi_level_per_eV_per_atom": 1.22, "mean_states_per_eV_per_atom_in_ranges_from_the_fermi_level": {"−1.5 to 0 eV": 1.27, "−0.3 to 0 eV": 1.37, "0 to 0.3 eV": 0.98, "0 to 1.5 eV": 0.69}, "shares_at_the_fermi_level_percent": {"Pt 5d": 85, "Rh 4d": 7, "Fe 3d": 2, "the rest": 6}, "states_at_the_fermi_level_per_eV_per_atom_of_its_element": {"Fe 3d": 0.38, "Rh 4d": 1.39, "Pt 5d": 1.19}}, "ground_state": {"method": "r²SCAN", "program": "our DFT code", "energy_above_hull_meV_per_atom": 48, "magnetic_order": "ferromagnetic"}, "notes_on_the_results": {"notes": ["Within 1.5 eV of the Fermi level the density of states, per eV and atom and averaged over about 0.1 eV, is highest (1.40) at −0.20 eV. Within 1.5 eV of the Fermi level it is lowest (0.33) at the upper end of that range."]}, "run_times": {"this_property": ["Our DFT code, r²SCAN single point with density of states (16 atoms, 256 k-points, 1,372-point k-mesh for the density of states, spin-polarised): 8.2 min on 16 vCPUs (Intel Xeon)."]}}